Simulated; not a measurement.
{"formula": "Sc9InAl2", "space_group": "P4/mmm", "property": "relaxed structure and formation energy", "method": {"name": "r²SCAN", "program": "dft", "known_error": "On alloys and other crystals with few anions or none in our tests, it missed measured formation enthalpies by 0.05 eV per atom and volumes by 1.5% on average. Its competing phases and elements may have used any of our builds. Put on one zero, their energies agreed within 0.13 meV per atom in nine of ten, but about one magnetic run in fifty ended in another state."}, "notes": ["A learned potential took the relaxation's first steps, and DFT finished it. No distortion of lower symmetry was looked for, except any that an order of spins or orbitals brings, so the crystal may be unstable against one.", "The hull is built from a list of measured and predicted phases of these elements, in the same method. Most of those were relaxed by a learned potential and then loosely by DFT, which in a few left the potential's cell as it was.", "In our tests the cohesive energies of 22 transition metals missed by 0.4 eV per atom on average, and a compound carries its elements' errors in proportion.", "The states at the Fermi level are averaged over about 0.1 eV.", "A label such as Sc1 counts that element's sites, in the structure's order.", "The formation energy is relative to hcp Sc (ferromagnetic in r²SCAN, unlike the real metal; the moments lower that metal by about 40 meV per Sc atom), tetragonal In and fcc Al.", "Our list of phases has no other structure of this formula, so none was compared.", "r²SCAN can give a metal moments that are too large, or that the real one lacks, and can choose the wrong order."], "structure": {"cell": {"a": 4.47, "c": 13.406}, "sites": [["Sc", "1a", 0, 0, 0], ["Sc", "2e", 0, 0.5, 0.5], ["Sc", "2g", 0, 0, 0.3347], ["Sc", "4i", 0, 0.5, 0.1711], ["In", "1c", 0.5, 0.5, 0], ["Al", "2h", 0.5, 0.5, 0.3349]], "relaxed_in": "r²SCAN", "before_relaxation": {"source": "a calculated one from the Alexandria database", "space_group": "P4/mmm", "cell": {"a": 4.457, "c": 13.354}, "sites": [["Sc", "1a", 0, 0, 0], ["Sc", "2e", 0, 0.5, 0.5], ["Sc", "2g", 0, 0, 0.3357], ["Sc", "4i", 0, 0.5, 0.1727], ["In", "1c", 0.5, 0.5, 0], ["Al", "2h", 0.5, 0.5, 0.3355]]}}, "values": {"formation_energy_eV_per_atom": -0.294, "energy_above_hull_meV_per_atom": 30, "cohesive_energy_eV_per_atom": 4.11, "band_gap_eV": 0.0, "states_at_fermi_level_per_eV_per_atom": 0.69, "unenhanced_sommerfeld_coefficient_mJ_per_K2_per_mol_of_atoms": 1.63, "density_g_per_cm3": 3.55, "volume_Å3_per_atom": 22.33, "magnetic_order": "ferromagnetic", "kind_of_order_is_decided_in_this_method": true, "net_moment_μB_per_formula_unit": 5.4, "dimensions_of_bonding": 3, "is_polar": false, "nearest_neighbours_Å": {"Sc–Al": 3.13, "Sc–Sc": 3.13, "Sc–In": 3.16}, "neighbours": {"Sc1": "4 In at 3.16 Å and 8 Sc at 3.20 Å [cuboctahedron]", "Sc2": "4 Al at 3.15 Å and 8 Sc (4 at 3.15 and 4 at 3.16 Å) [cuboctahedron]", "Sc3": "8 Sc (4 at 3.13 and 4 at 3.15 Å) and 4 Al at 3.16 Å [cuboctahedron]", "Sc4": "8 Sc (2 at 3.13, 4 at 3.16 and 2 at 3.20 Å), 2 Al at 3.13 Å and 2 In at 3.20 Å [cuboctahedron]", "In": "12 Sc (4 at 3.16 and 8 at 3.20 Å) [cuboctahedron]", "Al": "12 Sc (4 at 3.13, 4 at 3.15 and 4 at 3.16 Å) [cuboctahedron]"}, "lowest_mixture_of_other_formulas": [{"formula": "Sc3Al", "space_group": "P6_3/mmc", "share_of_atoms": 0.667, "formation_energy_eV_per_atom": -0.295, "structure_is_from": "the Materials Project"}, {"formula": "Sc3In", "space_group": "P6_3/mmc", "share_of_atoms": 0.333, "formation_energy_eV_per_atom": -0.382, "structure_is_from": "the Materials Project"}], "energy_above_that_mixture_meV_per_atom": 30}, "notes_on_the_results": {"notes": ["The relaxed crystal is itself among the listed phases, one from Alexandria."]}, "run_times": {"relaxation_and_ground_state": ["The learned potential PET-MAD, first guess at the structure, which DFT may not use (12 atoms): 12 s on 4 vCPUs (AMD EPYC).", "r²SCAN single point, 12 runs (12 atoms): from 15 s (32 k-points, spin-polarised) to 50 s (243 k-points, spin-polarised, light settings) on 4 vCPUs (AMD EPYC), summing to 5.9 min.", "r²SCAN single point, 11 runs (spin-polarised): from 12 s (12 atoms, 243 k-points, light settings) to 78 s (24 atoms, 100 k-points, light settings) on 16 vCPUs (AMD EPYC), summing to 8.3 min.", "r²SCAN relaxation, 2 runs (12 atoms, 144 k-points, spin-polarised): 14 s (5 steps) and 18 s (2 steps) on 16 vCPUs (AMD EPYC).", "r²SCAN single point with band energies (12 atoms, 324 k-points, bands at 103 k-points, spin-polarised): 21 s on 16 vCPUs (AMD EPYC).", "Together these used 2.9 vCPU-hours."]}}